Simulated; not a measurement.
{"material": "perovskite BiScO₃, stress-free", "wanted": "its permittivity, soft modes and gap, as a capacitor's dielectric", "series": ["perovskite AScO₃, stress-free: A changes", "perovskite BiMO₃, stress-free: M changes"], "method": "Plane-wave PAW DFT in VASP 6.6.1 (a patched build, r10 and r13), at 0 K and without spin, in a neutral periodic cell, Bi₄Sc₄O₁₂. It has a cutoff of 600 eV, mostly the GW potentials, a correction for Pulay stress, and 16 k-points, moved a quarter of a step off Γ. The learned potential PET-MAD searched for distortions from 34 shaken starts, and PBEsol relaxed its lowest 2 minima and went on from the lowest. Each functional relaxed the atoms and the lattice itself, and went on downhill wherever a vibration at Γ was unstable, alone or with a strain, whose stiffness was taken from the learned potential. So only distortions with this cell's period were tried. PBEsol had put another form of the perovskite cell, with 2.3% less volume, within 20 meV per formula unit of its own, so r²SCAN+rVV10 and the LDA then relaxed it too. Since the functionals then had different forms of the perovskite cell, r²SCAN+rVV10, PBEsol and the LDA each relaxed another functional's form too. That gave no minimum of this phase over 0.5 meV per formula unit below the one that each functional already had, which may be such a form itself. Each functional's values are for the lowest minimum of this phase that it reached, to within 0.5 meV per formula unit, and any force constants that it takes from PBEsol are for PBEsol's own relaxation of that form or of its start. Force constants are by central differences: along all 57 directions in PBEsol, and along the soft and polar ones (8 in r²SCAN+rVV10 and 20 in the LDA) in the others, with PBEsol's between the rest. Optical permittivities and Born charges are by perturbation theory, which VASP doesn't have for meta-GGAs. So each permittivity that is labelled r²SCAN+rVV10 has that functional's structure and forces, but PBEsol's optical part and Born charges on that structure. For fields of 1 MV/cm, the atoms are relaxed at fixed strain under the field's forces on their zero-field Born charges, with the symmetry that the field leaves. Gaps are on a finer mesh through Γ. A hybrid's is for the r²SCAN+rVV10 structure, as PBEsol's gap there plus the hybrid's change from it on a coarse mesh. The dielectric-dependent hybrid is PBE0 with its share of exact exchange set to 1 over PBEsol's mean optical permittivity there.", "definitions": "Permittivities are relative and at fixed strain, for one domain with classical ions at 0 K, and have no part from moving walls, hopping defects or carriers. a, b and c are the conventional axes of the ideal perovskite structure, as this cell deforms them. Where it shears them, values along a, b and c are along the three perpendicular directions that lie nearest to them. A mean is a third of the trace. A numerical range is for every force constant being 0.1 eV/Å² stiffer or softer, and a permittivity is given as over a value where a direction that carries a dipole is too flat to resolve. The permittivity between two fields is the change in electric displacement over the change in field, each applied to the relaxed cell. An axis's soft mode is the lowest transverse vibration that gives at least a tenth of the ions' permittivity along it, or else the one that gives most. Where several give about a tenth, a slight change in the forces can change which that is. A negative frequency is an imaginary one. A polar distortion is one that allows a polarisation which the ions on their ideal sites wouldn't, and may be only a dopant's off-centring. Shifts are from the nearest ideal sites, less the anions' mean shift. Their polarisation has no part from the electrons, and includes that of the atoms that move around a dopant or vacancy, which isn't ferroelectricity. Space groups hold within 0.012 Å, and coordinations are Hoppe's effective ones. A cell's framework is the bonds of the cations on Sc's sites, up to 1.3 times each one's mean length. The cell counts as its phase while it keeps most of the ideal framework's bonds, gains few others, and keeps roughly its shape, so it may be tilted, distorted, or rebuilt around a dopant.", "known_errors": ["Against measurements, where the first method is judged by marks that were set beforehand. In these checks alone, a cell with any polar distortion counts as having a 1/ε of 0, since none of the measured crystals is ferroelectric.", "1/ε of zirconates, hafnates, scandates and like perovskites at room temperature, in r²SCAN+rVV10, PBEsol and the LDA: 22 values are off by a mean 10%, 13% and 11%, or with signs −2.5%, −8% and −2.3% (mark 20%). That passes.", "1/ε between undoped oxides or their axes, in r²SCAN+rVV10, PBEsol and the LDA: 20 changes are off by 23%, 24% and 26% of their mean size (mark 50%); the sign is right in 20, 20 and 20 of 20 (mark 80%). That passes. Scored again afterwards, with each polar cell's own permittivity: 20 changes are off by 24%, 26% and 26% of their mean size; the sign is right in 20, 19 and 20 of 20.", "The permittivity in a field has no check against measurements for such oxides.", "Undoped oxides' soft modes at room temperature, in r²SCAN+rVV10, PBEsol and the LDA: 11 values are off by a mean 17%, 27% and 15%, or with signs −14%, −27% and −9% (mark 15%). That misses.", "Undoped oxides' lattice constants at room temperature, in r²SCAN+rVV10, PBEsol and the LDA: 12 values are off by a mean 0.2%, 0.3% and 1.2%, or with signs −0.2%, −0.3% and −1.2% (mark 0.5%). That passes.", "Undoped oxides' optical permittivity, which for the first method is PBEsol's on its structure, in r²SCAN+rVV10, PBEsol and the LDA: 7 values are off by a mean 15%, 16% and 15%, or with signs 15%, 16% and 15% (mark 10%). That misses.", "Undoped oxides' gaps, mostly optical ones, in HSE06, the dielectric-dependent hybrid, r²SCAN+rVV10, PBEsol and the LDA: 18 values are off by a mean 8%, 6%, 29%, 42% and 40%, or with signs −2.6%, 3.0%, −29%, −42% and −40% (mark 10%); 11 changes are off by 38%, 20%, 38%, 48% and 43% of their mean size (mark 50%); the sign is right in 10, 11, 10, 9 and 10 of 11 (mark 80%). That passes.", "A ferroelectric cell's permittivity is that of one frozen domain. So a dopant or strain that makes it more polar can lower it here, and yet raise it at room temperature, by bringing the Curie point nearer. No such permittivity has a check against measurements.", "A finer k-mesh moved a soft mode's force constant by up to 0.1 eV/Å² in rutile, anatase and SrTiO₃, which is about 3% of a permittivity of 100, and 30% of one of 1,000. Equivalent axes can differ by as much. Four cases were repeated whole on finer meshes, which moved their gaps by under 1%.", "In the first 63 repeats in Quantum ESPRESSO, with other potentials, PBEsol's 1/ε differed by a median 3%. Soft crystals differed more: KTaO₃'s permittivity was about 330 here and 2,500 there, and BaO's 109 and 75.", "The learned potential slightly favours polar forms. Of the first 135 cells that were searched again from another seed, two ended lower, by 1 and 4 meV per formula unit. "], "doubts": ["Some of these results are doubtful; see the notes after them."], "static_permittivity_along_a_b_c": {"r²SCAN+rVV10": [42.5, 42.5, 42.5], "PBEsol": [41.8, 41.8, 41.8], "LDA": [51.0, 51.0, 114]}, "mean_static_permittivity": {"r²SCAN+rVV10": 42.5, "PBEsol": 41.8, "LDA": 72.1}, "principal_static_permittivities": {"r²SCAN+rVV10": [28.4, 49.6, 49.6], "PBEsol": [29.0, 48.2, 48.2], "LDA": [50.7, 51.3, 114]}, "optical_permittivity_along_a_b_c": {"PBEsol on the r²SCAN+rVV10 structure": [6.14, 6.14, 6.14], "PBEsol": [6.19, 6.19, 6.19], "LDA": [6.67, 6.67, 6.68]}, "along each form's most polarisable axis (c in r²SCAN+rVV10 and PBEsol, by PBEsol's values; c in the LDA)": {"static_permittivity's_numerical_range": {"r²SCAN+rVV10": [41.3, 43.9], "PBEsol": [40.7, 42.9], "LDA": [102, 130]}, "permittivity_between_fields_of_±1_MV_per_cm": {"r²SCAN+rVV10": 44.0, "PBEsol": 42.2, "LDA": 125}, "polarisation_gained_in_each_field_uC_per_cm2": {"r²SCAN+rVV10": [3.38, 4.24], "PBEsol": [3.36, 3.94], "LDA": [11.01, 11.01]}, "energy_stored_in_each_field_J_per_cm3": {"r²SCAN+rVV10": [1.63, 2.22], "PBEsol": [1.6, 2.01], "LDA": [5.73, 5.73]}}, "soft_mode_along_a_b_c_per_cm": {"r²SCAN+rVV10": [76, 76, 76], "PBEsol": [79, 79, 79], "LDA": [128, 128, 72]}, "its_share_of_the_ions'_permittivity": {"r²SCAN+rVV10": [0.3, 0.3, 0.3], "PBEsol": [0.26, 0.26, 0.26], "LDA": [0.35, 0.35, 0.89]}, "the_cell's_lowest_and_highest_optical_vibration_per_cm": {"PBEsol": [59, 649]}, "gap_eV": {"r²SCAN+rVV10": 3.51, "PBEsol": 3.08, "LDA": 2.84, "HSE06": 4.25, "dielectric-dependent hybrid": 4.34}, "dielectric-dependent_hybrid's_share_of_exact_exchange": 0.163, "space_group": {"r²SCAN+rVV10": "R3c, with a polar distortion", "PBEsol": "R3c, with a polar distortion", "LDA": "Pnma"}, "a_b_c_A": {"r²SCAN+rVV10": [4.076, 4.076, 4.076], "PBEsol": [4.07, 4.07, 4.07], "LDA": [3.986, 3.986, 3.96]}, "angles_deg": {"r²SCAN+rVV10": [90.6, 89.4, 90.6], "PBEsol": [90.9, 89.1, 90.9], "LDA": [90.0, 90.0, 87.0]}, "volume_per_formula_unit_A3": {"r²SCAN+rVV10": 67.71, "PBEsol": 67.42, "LDA": 62.84}, "mean_polar_shift_of_Sc_along_a_b_c_A": {"r²SCAN+rVV10": [0.165, -0.165, 0.165], "PBEsol": [0.159, -0.159, 0.159], "LDA": [0.0, 0.0, 0.0]}, "polarisation_of_the_ions'_shifts_by_formal_charges_uC_per_cm2": {"r²SCAN+rVV10": 73.3, "PBEsol": 71.8, "LDA": 0.0}, "mean_angle_at_the_anions_that_join_octahedra_deg": {"r²SCAN+rVV10": 149.1, "PBEsol": 148.7, "LDA": 143.7}, "what_explains_them_in_r²SCAN+rVV10": {"by_element": {"Bi": {"mean_bond_A": 2.366, "shortest_bond_A": 2.287, "coordination": 5.6, "largest_shift_A": 0.75, "mean_PBEsol_born_charge_along_a_b_c_e": [4.58, 4.58, 4.58]}, "Sc": {"mean_bond_A": 2.103, "shortest_bond_A": 2.051, "coordination": 5.8, "largest_shift_A": 0.29, "mean_PBEsol_born_charge_along_a_b_c_e": [3.97, 3.97, 3.97]}, "O": {"largest_shift_A": 0.49, "mean_PBEsol_born_charge_along_a_b_c_e": [-2.85, -2.85, -2.85]}}, "framework's_bonds": {"ideal": 24, "lost": 0, "new": 0}, "valence_edge": {"over_the_mean_potential_at_the_oxygen_cores_eV": 122.31, "elements'_shares": {"O": 0.79, "Bi": 0.19}}, "conduction_edge": {"over_the_mean_potential_at_the_oxygen_cores_eV": 125.82, "elements'_shares": {"Bi": 0.57, "O": 0.36, "Sc": 0.06}}}, "r²SCAN+rVV10_structure": {"cell_A": [[4.054, 4.054, 0.0], [4.099, -4.099, 0.045], [-0.045, 0.045, -8.151]], "fractional_positions": {"Bi": "0.0000 0.0756 0.4623; 0.0000 0.0756 0.9623; 0.5000 0.5756 0.4623; 0.5000 0.5756 0.9623", "Sc": "0.0000 0.5112 0.7444; 0.0000 0.5112 0.2444; 0.5000 0.0112 0.7444; 0.5000 0.0112 0.2444", "O": "0.9176 0.4584 0.5018; 0.0824 0.4584 0.0018; 0.1899 0.1862 0.7296; 0.5824 0.9584 0.5018; 0.2722 0.2685 0.3120; 0.4176 0.9584 0.0018; 0.3101 0.6862 0.7296; 0.2278 0.7685 0.3120; 0.7278 0.2685 0.8120; 0.7722 0.7685 0.8120; 0.8101 0.1862 0.2296; 0.6899 0.6862 0.2296"}}, "notes_on_the_results": {"doubts": ["The perovskite cell ends in another form in the LDA than in r²SCAN+rVV10 and PBEsol, so their values are for different structures, in which some distances differ by about 0.6 Å or more, even at one volume.", "The functionals differ more than twofold on the static permittivity along each form's most polarisable axis (c in r²SCAN+rVV10 and PBEsol, by PBEsol's values; c in the LDA).", "The functionals differ more than twofold on the polarisation of its ions' shifts, so their static permittivities are for different states.", "In r²SCAN+rVV10 and PBEsol the cell is polar, so its permittivity may be a frozen ferroelectric's, and far from that at room temperature."]}, "run_times": ["a search with the learned potential PET-MAD, 4 runs (10 to 20 atoms): 46 to 129 s each on 16 vCPUs (AMD EPYC).", "PBEsol relaxation in VASP, 14 runs (10 to 20 atoms): 82 to 335 s each on 16 vCPUs (AMD EPYC, Intel Xeon).", "PBEsol forces on displaced atoms in VASP, 4 runs (20 atoms): 828 to 1,398 s each on 16 vCPUs (AMD EPYC, Intel Xeon).", "r²SCAN+rVV10 relaxation in VASP, 7 runs (10 to 20 atoms): 365 to 1,327 s each on 16 vCPUs (AMD EPYC, Intel Xeon).", "PBEsol permittivity and Born charges by perturbation theory in VASP, 3 runs (20 atoms): 1,178 to 1,211 s each on 16 vCPUs (AMD EPYC).", "r²SCAN+rVV10 forces on displaced atoms in VASP, 2 runs (20 atoms): 960 to 1,034 s each on 16 vCPUs (Intel Xeon).", "LDA relaxation in VASP, 8 runs (10 to 20 atoms): 121 to 851 s each on 16 vCPUs (AMD EPYC, Intel Xeon).", "LDA forces on displaced atoms in VASP, 3 runs (20 atoms): 486 to 638 s each on 16 vCPUs (AMD EPYC).", "r²SCAN+rVV10 relaxation under constant forces in VASP, 2 runs (20 atoms): 1,238 to 1,288 s each on 16 vCPUs (AMD EPYC, Intel Xeon).", "r²SCAN+rVV10 levels on a fine mesh in VASP (20 atoms): 361 s on 16 vCPUs (AMD EPYC).", "PBEsol relaxation under constant forces in VASP, 2 runs (20 atoms): 227 to 260 s each on 16 vCPUs (AMD EPYC).", "PBEsol levels on a fine mesh in VASP, 5 runs (10 to 20 atoms): 76 to 261 s each on 16 vCPUs (AMD EPYC, Intel Xeon).", "LDA permittivity and Born charges by perturbation theory in VASP (20 atoms): 941 s on 16 vCPUs (AMD EPYC).", "LDA relaxation under constant forces in VASP (20 atoms): 256 s on 16 vCPUs (AMD EPYC).", "LDA levels on a fine mesh in VASP (20 atoms): 249 s on 16 vCPUs (AMD EPYC).", "HSE06 single point in VASP, 4 runs (10 to 20 atoms): 259 to 766 s each on 32 vCPUs (AMD EPYC, Intel Xeon).", "dielectric-dependent hybrid single point in VASP (20 atoms): 573 s on 32 vCPUs (AMD EPYC)."]}